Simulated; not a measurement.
{"formula": "Ta12NbO33", "space_group": "C2", "property": "surface energy and work function", "of": {"face": "(1 1 0)", "terminations": ["half a plane of O, with O at 0.10 Å beneath it as cut", "half a plane of O, with 2 O at 0.31 Å and O at 0.48 Å beneath it as cut"]}, "method": {"name": "r²SCAN on a slab", "program": "dft", "known_error": "In our r²SCAN tests on four faces of Fe and Ni, work functions were 0.25 to 1.0 eV too low, and Fe's mean surface energy matched measurement; other magnets' are untested."}, "notes": ["The slab was started in the crystal's magnetic order, and no other was tried at the face.", "The surface stress is rough: in our test on one face of a metal, it went from 0.8 to 1.9 N/m with the mesh and the thickness.", "The cut leaves half of one plane on each side, and a face that ends in a whole plane can have very different values.", "The cut breaks 7.7 Ta–O (1.92 to 2.02 Å) bonds per nm², for the two new faces together.", "The slab's two sides differ, so its energy and stress are their means, and any pair of numbers is in the order of the terminations.", "The slab is bare and stoichiometric. A learned potential (PET-OMat) chose its cut and starting positions, from which r²SCAN relaxed it, with its middle held. A reconstruction may have been missed, and no other thickness was tried.", "The values leave out spin–orbit coupling.", "The remaining notes are on the crystal's structure and ground state.", "Without a U, r²SCAN can turn an insulating oxide or halide with moments into a metal.", "r²SCAN can give a metal moments that are too large, or that the real one lacks, and can choose the wrong order."], "caution": "Some of these results are doubtful; see the notes after them.", "structure": {"cell": {"a": 22.361, "b": 3.836, "c": 17.788, "beta": 123.51}, "sites": [["Ta", "4c", 0.0377, 0.0048, 0.2887], ["Ta", "4c", 0.0846, 1, 0.6229], ["Ta", "4c", 0.1287, 0.5086, 0.2269], ["Ta", "4c", 0.1302, 0.9904, 0.9553], ["Ta", "4c", 0.2046, 1.0023, 0.5312], ["Ta", "4c", 0.2489, 0.4944, 0.134], ["Nb", "2a", 0, 0.2505, 0], ["O", "2b", 0, -0.0005, 0.5], ["O", "4c", 0.0235, 1.0029, 0.6729], ["O", "4c", 0.036, 0.5078, 0.1038], ["O", "4c", 0.0478, -0.001, 0.8423], ["O", "4c", 0.0516, 0.5043, 0.2727], ["O", "4c", 0.075, 0.9915, 0.0142], ["O", "4c", 0.083, 0.5001, 0.621], ["O", "4c", 0.108, 0.0061, 0.234], ["O", "4c", 0.1235, 0.0033, 0.4061], ["O", "4c", 0.1485, 1.0012, 0.5772], ["O", "4c", 0.151, 0.4931, 0.9913], ["O", "4c", 0.1723, 0.9967, 0.7493], ["O", "4c", 0.1821, 0.4998, 0.1771], ["O", "4c", 0.1957, 0.9954, 0.9185], ["O", "4c", 0.2061, 0.5041, 0.3491], ["O", "4c", 0.2221, 0.5027, 0.5198], ["O", "4c", 0.2254, 0.9948, 0.1025]], "relaxed_in": "r²SCAN", "starting_structure": "a guess, made by putting other elements into another crystal's structure, and relaxing or resizing it with learned potentials", "slab": {"atoms": 138, "thickness_A": 11.3, "surface_cell": {"a": 11.34, "b": 15.02, "gamma": 96.4}}}, "values": {"mean_surface_energy_J_per_m2": 0.93, "work_function_eV": [6.59, 7.34], "mean_tensile_surface_stress_averaged_over_directions_N_per_m": 3.1, "outer_atoms_move_out_from_slab_middle_A": [{"O": -0.13}, {"O": 0.52}]}, "ground_state": {"method": "r²SCAN", "program": "dft", "energy_above_hull_meV_per_atom": 25, "magnetic_order": "ferromagnetic", "kind_of_order_is_decided_in_this_method": false}, "notes_on_the_results": {"notes": ["Relaxing moves O atoms by up to 1.0 Å, so the values are of a face that has rearranged, and may no longer end as it was cut.", "Another cut of this face gives 0.93 J/m², as the mean of its two sides.", "The remaining notes are on the crystal's structure and ground state.", "The magnetic order is undecided, since the lowest states are too close to rank with confidence.", "The ground state's Fermi level lies about 0.4 eV below a gap of about 2.8 eV, with 1 hole between them for every 46 atoms. A functional without exact exchange, or a high symmetry, can spread out a carrier that the real crystal traps."]}, "run_times": {"this_property": ["The learned potential PET-OMat, first guess at the structure, which DFT may not use (46 atoms): 20 s on 4 vCPUs (AMD EPYC).", "The learned potential PET-OMat, screening and relaxations of candidate slabs, 4 runs: from 6.2 min (at most 96 atoms, 1 face) to 10 min (at most 175 atoms, 7 faces) on 16 vCPUs (AMD EPYC), summing to 30 min.", "r²SCAN relaxation in a fixed cell, 2 runs (138 atoms, 12 k-points, spin-polarised, cell with vacuum): 17 min (13 steps) and 17 min (12 steps) on 32 vCPUs (AMD EPYC).", "r²SCAN relaxation in a fixed cell, 2 runs (46 atoms, spin-polarised, cell with vacuum): 7.6 min (40 k-points, 9 steps) and 7.7 min (30 k-points, 11 steps) on 16 vCPUs (AMD EPYC).", "r²SCAN single point, 7 runs (spin-polarised): from 7.4 min (46 atoms, 75 k-points, cell with vacuum) to 23 min (138 atoms, 20 k-points, cell with vacuum) on 16 vCPUs (AMD EPYC), summing to 85 min.", "r²SCAN single point with band energies (46 atoms, 60 k-points, bands at 26 k-points, spin-polarised, cell with vacuum): 10 min on 16 vCPUs (AMD EPYC).", "Together these used 56 vCPU-hours.", "These runs were for 4 cuts of its faces together."]}}